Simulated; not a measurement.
{"formula": "AgAuF4", "space_group": "I4/mcm", "property": "Seebeck coefficient against doping and temperature", "of": {"carriers": "holes"}, "method": {"name": "Boltzmann equation at a constant relaxation time, on r²SCAN's bands with spin–orbit coupling", "program": "The DFT code and BoltzTraP2 26.3.1"}, "notes": ["BoltzTraP2 interpolated the bands from 50 k-points that symmetry leaves distinct, and misses further points near the edges by about 2 meV.", "Each mass is that of one parabolic band with as many holes and the same conductivity or Seebeck coefficient. Those are of the holes alone, and count the undoped crystal's own among them.", "The values without an axis are for grains of all orientations side by side.", "While one sign of carrier conducts, the coefficient depends on how the relaxation time changes with energy, and not on its length. The second set of values has scattering in proportion to the density of states, which in doped crystals missed measurements by more, nearly always falling short, and sometimes had the wrong sign.", "Doping only moves the Fermi level in the static crystal's bands, which is crude at 10²¹ per cm³. Phonon drag and polarons are left out, and whether the crystal can be so doped or so heated isn't calculated.", "The remaining notes are on the crystal's structure and ground state.", "r²SCAN puts Cu's and Ag's filled d levels too high, so such a compound's gap is typically 1 to 2 eV too narrow, and can close."], "caution": "Some of these results are doubtful; see the notes after them.", "values": {"net_doping_per_cm3": [1e+18, 1e+19, 1e+20, 1e+21], "seebeck_coefficient_microvolt_per_K": {"300 K": [752, 553, 356, 170], "600 K": [826, 628, 430, 233], "900 K": [33, 635, 463, 265]}, "seebeck_coefficient_with_scattering_by_density_of_states_microvolt_per_K": {"300 K": [671, 473, 278, 102], "600 K": [779, 581, 384, 193], "900 K": [-404, 554, 434, 239]}, "seebeck_coefficient_by_axis_microvolt_per_K": {"a": {"300 K": [764, 566, 369, 182], "600 K": [834, 636, 438, 240], "900 K": [333, 653, 467, 269]}, "c": {"300 K": [724, 526, 328, 139], "600 K": [802, 604, 405, 210], "900 K": [-392, 576, 447, 250]}}, "conductivity_over_relaxation_time_1e18_per_ohm_m_s": {"300 K": [0.005, 0.05, 0.49, 4.2], "600 K": [0.0029, 0.029, 0.29, 2.6], "900 K": [0.005, 0.021, 0.2, 1.9]}, "conductivity_over_relaxation_time_by_axis_1e18_per_ohm_m_s": {"a": {"300 K": [0.0051, 0.051, 0.51, 4.5], "600 K": [0.0032, 0.032, 0.32, 3.0], "900 K": [0.0044, 0.024, 0.24, 2.3]}, "c": {"300 K": [0.0046, 0.046, 0.45, 3.5], "600 K": [0.0021, 0.021, 0.21, 1.9], "900 K": [0.0062, 0.014, 0.14, 1.3]}}, "undoped_seebeck_coefficient_microvolt_per_K": {"600 K": -643, "900 K": -456}, "undoped_seebeck_coefficient_with_scattering_by_density_of_states_microvolt_per_K": {"600 K": -956, "900 K": -634}, "undoped_seebeck_coefficient_by_axis_microvolt_per_K": {"a": {"600 K": -272, "900 K": -195}, "c": {"600 K": -946, "900 K": -676}}, "undoped_conductivity_over_relaxation_time_1e18_per_ohm_m_s": {"600 K": 6.7e-05, "900 K": 0.0061}, "undoped_conductivity_over_relaxation_time_by_axis_1e18_per_ohm_m_s": {"a": {"600 K": 4.5e-05, "900 K": 0.0042}, "c": {"600 K": 0.00011, "900 K": 0.0099}}, "undoped_carriers_of_each_sign_per_cm3": {"600 K": 5200000000000000.0, "900 K": 6.5e+17}, "fermi_level_below_the_valence_band_top_eV": {"300 K": [-0.16, -0.1, -0.04, 0.02], "600 K": [-0.4, -0.28, -0.16, -0.03], "900 K": [-0.62, -0.47, -0.29, -0.1]}, "conductivity_mass_in_electron_masses": {"300 K": [5.7, 5.7, 5.8, 6.7], "600 K": [9.8, 9.8, 9.9, 11], "900 K": [14, 14, 14, 15]}, "seebeck_mass_in_electron_masses": {"300 K": [7.4, 7.4, 7.4, 7.4], "600 K": [6.6, 6.6, 6.6, 6.4], "900 K": [5.7, 5.7, 5.7, 5.5]}, "highest_power_factor_over_relaxation_time_1e10_W_per_m_K2_s": {"300 K": 12, "600 K": 14, "900 K": 14}, "doping_at_that_power_factor_per_cm3": {"300 K": 9e+20, "600 K": 1e+21, "900 K": 1e+21}, "seebeck_coefficient_at_that_power_factor_microvolt_per_K": {"300 K": 176, "600 K": 233, "900 K": 265}, "gap_of_these_bands_eV": 1.25}, "structure": {"cell": {"a": 5.731, "c": 10.746}, "sites": [["Ag", "4a", 0, 0, 0.25], ["Au", "4d", 0, 0.5, 0], ["F", "16l", 0.1709, 0.6709, 0.1277]], "relaxed_in": "r²SCAN", "starting_structure": "a measured one from the Crystallography Open Database"}, "ground_state": {"method": "r²SCAN", "program": "dft", "energy_above_hull_meV_per_atom": 0, "magnetic_order": "none"}, "notes_on_the_results": {"notes": ["The undoped crystal's own electrons and holes change the coefficient by 10 μV/K or more up to 10¹⁹ per cm³ at 900 K, and the second set's often at heavier doping and lower temperature too. Those values hang on the gap, and on giving electrons and holes the same relaxation time. r²SCAN usually makes a gap too narrow. HSE06 gives these bands a gap of 2.66 eV.", "The holes are so heavy that they may hop rather than move in bands, which the calculation assumes.", "The bands have a gap of 1.25 eV, against a gap of 1.28 eV without spin–orbit coupling.", "Within 0.3 eV of their top, the valence bands have maxima at Γ (one valley), at the zone-boundary point k = (0.5, 0.5, 0) (2 valleys, 0.01 eV lower), at Γ (one valley, 0.17 eV lower) and at a point near k = (0.24, 0.14, 0.01) (one valley, 0.26 eV lower). Here k is in the reciprocal axes of the conventional cell. Valleys with a barrier of under 15 meV between them count as one.", "The undoped values hang on the gap, and the coefficient above all on the assumption that electrons and holes have the same relaxation time. At 600 K they hold only for a perfect crystal, since a real one's defects can outnumber so few carriers. At 600 K the coefficient can be tens of μV/K off, since the sums count no state over 18 kT from the Fermi level. At 300 K the gap is too wide for the sums to give them.", "The highest power factor is sought among the dopings of 10¹⁷ to 10²¹ per cm³ that give the coefficient the carriers' own sign, and leave the Fermi level within 0.5 eV of the gap. At 600 and 900 K it is still rising at one of those limits."], "on_the_method": {"known_error": "In our only tests with gaps over 1 eV in r²SCAN, on three oxides and TiCoSb, whose gaps reach 2.2 eV, it fell short of all 14 measured coefficients, typically by a third."}}, "run_times": {"this_property": ["r²SCAN+SOC single point with band energies, 2 runs (12 atoms, 75 k-points): 14 s (bands at 30 k-points) and 16 s (bands at 48 k-points) on 16 vCPUs (AMD EPYC).", "BoltzTraP2, band interpolation and Boltzmann transport (12 atoms, 12 bands, 50 irreducible k-points): 7 s on 4 vCPUs (Intel Xeon).", "BoltzTraP2, band interpolation and search for valleys (12 atoms, 12 bands, 50 irreducible k-points): 2 s on 4 vCPUs (Intel Xeon).", "Together these used 8.6 vCPU-minutes."]}}